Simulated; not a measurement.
{"formula": "Sr3Rh2Sb4", "space_group": "C2/m", "property": "plasma frequency and Fermi velocity", "method": {"name": "r²SCAN+rVV10", "program": "The DFT code and BoltzTraP2 26.3.1", "known_error": "In our tests on 28 metals, its plasma frequencies missed the measured ones by 13% in the median and were mostly too high, most of all in the magnets Fe and FeSn, at 1.7 and 2.6 times the measured."}, "notes": ["BoltzTraP2 interpolated the bands from 746 irreducible k-points. The sums over the Fermi surface are at 300 K, without spin–orbit coupling. The plasma frequency is Drude's, unscreened. All electrons are taken to have one mean free path λ, which isn't calculated. Correlations that make electrons heavier are left out."], "values": {"plasma_frequency_eV": 2.35, "rms_fermi_velocity_1e5_m_per_s": 3.61, "resistivity_times_mean_free_path_1e-16_ohm_m2": 35.0, "lowest_plasma_frequency_eV": 1.06, "highest_plasma_frequency_eV": 3.22, "resistivity_times_mean_free_path_along_best_axis_1e-16_ohm_m2": 18.8, "resistivity_times_mean_free_path_along_worst_axis_1e-16_ohm_m2": 126}, "structure": {"cell": {"a": 11.973, "b": 4.65, "c": 9.047, "beta": 106.83}, "sites": [["Sr", "2a", 0, 0, 0], ["Sr", "4i", 0.383, 0, 0.3048], ["Rh", "4i", 0.2992, 0, 0.614], ["Sb", "4i", 0.1025, 0, 0.3919], ["Sb", "4i", 0.2924, 0, 0.9062]], "relaxed_in": "r²SCAN+rVV10", "starting_structure": "a calculated one from the Alexandria database"}, "ground_state": {"method": "r²SCAN+rVV10", "program": "dft", "energy_above_hull_meV_per_atom": 84, "magnetic_order": "none"}, "notes_on_the_results": {"notes": ["The plasma frequency is 3.22 eV along b, 2.25 at 19° from [10−1] and 1.06 at 3° from [101], with a root mean square of 2.35. On their own k-mesh, these sums have 0.44 states per eV and atom at the Fermi level.", "The resistivity times λ is 18.8 × 10⁻¹⁶ Ω m² along b, 40.6 at 21° from [10−1] and 126 at 5° from [101], with a harmonic mean of 35.0."]}, "run_times": {"this_property": ["r²SCAN+rVV10 single point with band energies, 5 runs (9 atoms, 200 k-points): from 9 s (bands at 104 k-points) to 24 s (bands at 746 k-points) on 16 vCPUs (AMD EPYC), summing to 96 s.", "BoltzTraP2, band interpolation and Boltzmann transport, 3 runs (9 atoms, 6 bands): from 2 s (104 irreducible k-points) to 3 s (746 irreducible k-points) on 4 vCPUs (AMD EPYC), summing to 8 s.", "Together these used 26 vCPU-minutes."]}}